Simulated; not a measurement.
{"formula": "GaAlP2", "space_group": "R3m", "property": "point defect", "of": {"defect": "O on P's site", "site": ["P", "3a", 0, 0, 0.125]}, "method": {"name": "r²SCAN supercell at one k-point, searched from several starting structures in PBEsol, corrected for its size, and set against HSE06's band edges", "program": "VASP 6.6.1, with our DFT code for the band edges and the permittivity, and pydefect 0.10.1 for the correction", "known_error": "Twenty donors' levels were 0.15 eV from measured ones on average, but the seven deeper than 0.1 eV were 0.4 off and the worst 1.4; formation energies were 0.5 eV off for Schottky and Frenkel pairs, nearly all in halides, and a like calculation of neutral oxygen vacancies was 0.8 eV off."}, "notes": ["O₂ is taken as no richer than at 1000 K and 1 bar, and all else is at 0 K.", "Only the nearest neighbours are listed, so longer bonds may be left out.", "The remaining notes are on the crystal's structure and ground state.", "The gap in r²SCAN is typically 20 to 30% too narrow, by our tests."], "caution": "Some of these results are doubtful; see the notes after them.", "values": {"host_band_gap_eV": 2.26, "stable_charges": null, "transition_levels": [{"charges": "+1/0", "above_valence_band_eV": null, "below_conduction_band_eV": null}, {"charges": "0/-1", "above_valence_band_eV": null, "below_conduction_band_eV": null}], "formation_energy_with_fermi_level_at_valence_band_top_eV": {"+1": 1.17, "0": null, "-1": 4.35}, "formation_energy_with_fermi_level_in_mid_gap_eV": null, "growth_for_these_energies": {"favours_the_defect": "most", "chemical_potentials_from_elements_at_0_K_eV": {"O": -5.22, "P": -1.05}, "in_equilibrium_with": ["elemental Ga", "solid GaP from the Materials Project", "solid Al₂O₃ from the Materials Project"]}, "unpaired_electrons": {"+1": 0, "0": 1, "-1": 0}}, "structure": {"cell": {"a": 3.866, "c": 18.936}, "sites": [["Ga", "3a", 0, 0, 0], ["Al", "3a", 0, 0, 0.4997], ["P", "3a", 0, 0, 0.125], ["P", "3a", 0, 0, 0.6249]], "relaxed_in": "r²SCAN", "starting_structure": "a guess, made by putting other elements into another crystal's structure, and relaxing or resizing it with learned potentials"}, "ground_state": {"method": "r²SCAN", "program": "our DFT code", "energy_above_hull_meV_per_atom": 3, "magnetic_order": "none"}, "notes_on_the_results": {"notes": ["Charges from +1 to −1 were calculated, in a supercell of 48 atoms whose images lie 10.2 Å apart. There, at one mean-value k-point, away from Γ, VASP relaxed ten defect structures with PBEsol, and then, with r²SCAN, the best at each charge that the defect held. A relaxation stops, often at its first step in the second functional, once it is predicted to gain under 4 meV more in the first or 8 meV in the second, and that gain is counted. One that runs out of steps may have up to 50 meV left. The size correction (after Kumagai and Oba) uses a static permittivity of 10.4 to 10.5 by axis. Of two sites it is on the one that is lowest at a charge of +1, by 0.79 eV in PBEsol. Its other charges were started only there, and on another site its levels may differ.", "Aligned by the mean electrostatic potential, HSE06's valence-band top lies 0.29 eV below r²SCAN's, and its conduction-band bottom 0.09 eV above r²SCAN's, whose gap is 1.88 eV with the supercell's settings. Unless it is said below, a deep level stays put while those edges move, so its depth changes by that edge's shift.", "The charges' crossing (+1/−1) lies 1.59 eV above the valence-band top.", "At a charge of +1, it has 3 Al at 1.93 Å, where P had 1 Ga at 2.37 Å and 3 Al at 2.37 Å (of which 1 Ga is now 3.36 Å away), and lies 0.5 Å off the site. At a charge of −1, it has 3 Al at 1.85 to 1.99 Å, where P had 1 Ga at 2.37 Å and 3 Al at 2.37 Å (of which 1 Ga is now 2.96 Å away), and lies 0.8 Å off the site. At a charge of 0 the defect has the localised electron. 44% of its orbital is on one Ga, with 8% on one O and 21% in all on three P nearby. The Ga's 3 bonds to P, of 2.31 Å, lengthen by 0.06 Å. The Ga moves 0.44 Å relative to those neighbours.", "These energies put the crystal 3 meV per atom above its competing phases of other formulas, which is within the functional's error, so it is taken as level with them, which narrows the chemical potentials' range or fixes them.", "The following capture's numbers are only for information, and aren't settled, since the energy of one of its two charges isn't. At a charge of 0 the defect can capture a hole from the valence-band top, which frees 1.39 eV. The atoms then move, by 3.7 amu^½ Å in mass-weighted distance, and give 0.52 eV to phonons, so the emission peaks at 0.88 eV. Of that relaxation, 0.05 eV is the correction for the cell's size, mostly for the ions' polarisation beyond it. The motion and its forces are only those within the cell. By the forces that set off that motion, the phonons' mean energy is 31 meV, and so the Huang–Rhys factor is 16. That makes the band 0.30 eV wide at half its height in the cold, and 0.41 eV at 300 K. The two states' parabolas cross 0.37 eV up, which is the classical barrier to capture without light. Any error in HSE06's gap passes into these energies.", "At a charge of 0 the electron is loosely trapped. In our tests such ones came out up to 1.1 eV deeper than in HSE06, so that charge's energy and levels aren't settled. That charge may be the lowest in mid-gap, so the energy there isn't settled.", "These numbers aren't settled, and are only for information. The charges that came out stable are +1, 0 and −1. With the Fermi level at the valence-band top, the formation energy came out at 2.56 eV at a charge of 0. A localised carrier's energy is from an orbital of the distorted cell without it, and moves with its band edge from r²SCAN to HSE06. Counted from the valence-band top, the runs put the level (+1/0) at 1.40 eV and the level (0/−1) at 1.79 eV. In mid-gap the formation energy came out at 2.30 eV."]}, "run_times": {"this_property": ["Our DFT code, r²SCAN single point (4 atoms, 108 k-points): 4 s on 4 vCPUs (AMD EPYC).", "Our DFT code, HSE06 single point with band energies (4 atoms, 108 k-points, bands at 1 k-point): 13 s on 16 vCPUs (AMD EPYC).", "Our DFT code, r²SCAN single point with band energies (4 atoms, 256 k-points, bands at 4 k-points): 3 s on 4 vCPUs (AMD EPYC).", "Our DFT code, r²SCAN DFPT Γ-point phonons, permittivity and Born charges with their ground state (4 atoms, 196 k-points, further k-points of its own for the field's response): 23 s on 4 vCPUs (AMD EPYC).", "pydefect, finite-size charge corrections, 12 runs: 1 to 2 s each on 4 vCPUs, summing to 23 s.", "Its runs, timed or not, include those on the perfect crystal, and any on an element, but not those behind its hull of competing phases."]}}